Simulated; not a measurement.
{"formula": "RuZnSn", "space_group": "I4/mmm", "property": "magnetic ground state among collinear orders", "method": {"name": "r²SCAN", "program": "dft", "known_error": "On metals with no moment on V to Ni or in an f shell in our tests, it told rightly whether a magnet has a net moment or is an antiferromagnet in 4 of 7, gave moments to 7 of 18 that have no magnetic order, and made weak magnets' moments several times too large. Its competing phases and elements may have used any of our builds. Put on one zero, their energies agreed within 0.13 meV per atom in nine of ten, but about one magnetic run in fifty ended in another state."}, "notes": ["The moments are spins alone, and a site's is that within a sphere whose radius is about 0.4 of its atom's shortest bond.", "The values with spin–orbit coupling rest on a further run, with no atom moved and the spins started along c. All the others leave it out.", "The magnetic orders were compared without spin–orbit coupling, which is strong on Ru, and can change which is lowest."], "caution": "Some of these results are doubtful; see the notes after them.", "values": {"magnetic_order": "antiferromagnetic", "kind_of_order_is_decided_in_this_method": false, "net_moment_μB_per_formula_unit": 0.0, "site_moments_μB": {"Ru": [0.32, -0.32]}, "with_spin_orbit": {"sizes_of_spin_moments_μB": {"Ru": 0.32}}, "without_it_on_the_same_k_points": {"sizes_of_spin_moments_μB": {"Ru": 0.33}}, "list_of_orders": [{"order": "the ground state's order (spins opposed in none of the Ru–Ru pairs at 3.55 Å and all at 4.54 Å)", "energy_meV_per_magnetic_atom": -1.5}, {"order": "spins opposed in all of the Ru–Ru pairs at 3.55 Å and all at 4.54 Å", "energy_meV_per_magnetic_atom": -0.3}, {"order": "no moments", "energy_meV_per_magnetic_atom": 0}]}, "structure": {"cell": {"a": 3.705, "c": 14.558}, "sites": [["Ru", "4e", 0, 0, 0.1222], ["Zn", "4c", 0, 0.5, 0], ["Sn", "4e", 0, 0, 0.3137]], "relaxed_in": "r²SCAN", "starting_structure": "a calculated one from the Alexandria database"}, "ground_state": {"method": "r²SCAN", "program": "dft", "energy_above_hull_meV_per_atom": 61}, "notes_on_the_results": {"notes": ["By their coarse meshes of k-points, the list's energies can be several meV off.", "In a separate calculation of its elastic constants at 0 K, a strain lowered the structure's energy, so it came out mechanically unstable. These values are for it undistorted.", "The magnetic order is undecided, since the lowest states are too close to rank with confidence. The values are for one of them. Spins are parallel out to 3.71 Å, and opposed in all of the Ru–Ru pairs at 4.55 Å and in none at 5.14 Å. The spins form (001) layers 3.6 to 3.7 Å apart, two up and two down. Only some starts reach its moments, and DFT often gives such a metal moments that the real one lacks, so this one's may not be real.", "This is the lowest state found from ten collinear starts. The list's distances and energies, per Ru, are from rougher runs with fewer k-points, on the structure relaxed from parallel spins. With the two compared states relaxed and with the full k-points, this state lies 1.1 meV per Ru below the state without moments."]}}